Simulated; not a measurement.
{"formula": "Ca2C3", "space_group": "Fdd2", "property": "refractive index and optical absorption", "method": {"name": "r²SCAN by independent particles, moved to HSE06's gap, without excitons, local fields, phonons or spin–orbit coupling", "program": "dft", "known_error": "In our tests on 54 crystals with direct gaps over 1.2 eV, it missed the refractive index measured below the gap by 3% on average, while Abbe numbers were about a quarter too high, and absorption near the edge was often only half the measured."}, "notes": ["Local fields, which are strong in a molecule or a molecular ion, would lower the index most along its bonds, and can halve the birefringence.", "The onsets share the error of HSE06's gap. In our tests on 150 semiconductors to which it gave 1 to 4 eV, HSE06 missed the measured gap by 0.3 eV on average, and was up to about 1 eV too narrow in ionic ones.", "Coordinates of k are in the reciprocal axes of the conventional cell.", "The remaining notes are on the crystal's structure and ground state.", "The gap in r²SCAN is typically 20 to 30% too narrow, by our tests."], "caution": "Some of these results are doubtful; see the notes after them.", "values": {"refractive_index_at_long_wavelengths": 2.52, "electronic_permittivity": 6.57, "refractive_index_at_589_nm": 3.11, "refractive_index_at_589_nm_by_polarisation": {"along a": 4.5, "along b": 2.49, "along c": 2.35}, "birefringence_at_long_wavelengths": 1.026, "birefringence_at_589_nm": 2.15, "abbe_number": null, "onset_of_direct_absorption_at_1_per_μm_eV": 1.91, "onset_above_band_gap_eV": 0.12, "onset_of_direct_absorption_at_10_per_μm_eV": 2.32, "direct_absorption_at_589_nm_per_μm": 4.6, "efficiency_of_an_ideal_solar_cell_0.5_μm_thick_by_direct_absorption_percent": 23.0}, "structure": {"cell": {"a": 11.87, "b": 14.016, "c": 3.869}, "sites": [["Ca", "16b", 0.0424, 0.1581, 0], ["C", "8a", 0, 0, 0.2702], ["C", "16b", 0.1113, 0.4923, 0.7459]], "relaxed_in": "r²SCAN", "starting_structure": "a calculated one from the Alexandria database"}, "ground_state": {"method": "r²SCAN", "program": "dft", "energy_above_hull_meV_per_atom": 143, "magnetic_order": "none"}, "notes_on_the_results": {"notes": ["Every transition is moved up by 0.45 eV, which makes the least direct gap 1.86 eV, as in HSE06. The band gap in HSE06 is 1.79 eV, and without phonons nothing is absorbed between the two.", "The transition across r²SCAN's least direct gap, at a point near k = (0, 0.78, 0), is weak: its Kane energy 2|p|²/m is 0.14 eV, as a mean over polarisations (0.10 along a, 0.23 along b and 0.10 along c). That is summed over the 2 transitions within about 0.03 eV of the lowest. The first transition at that point whose mean Kane energy is 1 eV or more lies 0.61 eV higher.", "The polarisations' onsets lie close together: their spread, from where one reaches 1 per μm to where all do, is 0.01 eV.", "Up to 9 eV, the mean ε₂, smoothed by 0.1 eV, has peaks of 8.0 at 3.1 eV, 9.0 at 3.7 eV and 4.7 at 6.3 eV.", "Light of 589 nm lies above the direct gap, so the index there is the real part of a complex one, which we haven't tested and which can change fast with the wavelength. The mean index rises by 0.0637 from 656 to 486 nm, for an Abbe number of 33.2, which doesn't count, since the crystal absorbs at or near those wavelengths.", "The mean indices, the absorption, its onsets and the efficiency are from n and k averaged over the three principal polarisations, whose permittivities are the eigenvalues of the complex tensor. The electronic permittivity is the mean of those eigenvalues in the static limit, and so needn't be the mean index squared. At 589 nm the three polarisations have indices of 2.35, 2.49 and 4.50, and coefficients 4πk/λ of 2.6, 1.6 and 9.5 per μm. Where the polarisations differ much, a real film or powder can be far from their mean, depending on its grains' size and orientation.", "Sunlight (AM1.5G) offers 19.8 mA/cm² above the band gap of 1.79 eV, of which a film 500 nm thick on a mirror, with no reflection at its front, absorbs 16.8 by direct transitions. With only the radiative loss of a perfect absorber with that gap, a film's efficiency would be 23.0%.", "The remaining notes are on the crystal's structure and ground state.", "Started from a learned potential's guess instead, DFT relaxes the crystal into another form, with space group Fdd2 and 15.94 Å³ per atom, which is 85 meV per atom lower.", "The crystal lies 143 meV per atom above another structure of this formula, one from our own calculations in space group C2/m."]}, "run_times": {"this_property": ["HSE06 single point with band energies (10 atoms, 162 k-points, bands at 6 k-points): 46 s on 16 vCPUs (Intel Xeon).", "r²SCAN single point with independent-particle optics (10 atoms, 160 k-points, 80-point k-mesh for the optics, 86 bands, k·p interpolation between the k-points): 44 s on 4 vCPUs (Intel Xeon).", "r²SCAN single point with independent-particle optics (10 atoms, 160 k-points, 1 k-point for the optics, 34 empty bands): 19 s on 4 vCPUs (Intel Xeon).", "Together these used 16 vCPU-minutes."]}}